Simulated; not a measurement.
{"formula": "ZrSi", "space_group": "Pnma", "property": "relaxed structure and ground state", "method": {"name": "r²SCAN", "program": "dft", "in_general": "The crystal is relaxed with density functional theory in a plane-wave PAW code, using r²SCAN, a meta-GGA functional, with spin. DFT starts from a learned potential's guess (PET-MAD or PET-OMat) where that lies near the starting structure, and from the starting structure too where the guess goes far. A few collinear magnetic orders are tried wherever a moment survives, and the relaxation keeps the starting symmetry unless such an order lowers it. All this is at 0 K, for perfectly ordered crystals, without zero-point energy, spin–orbit coupling, a Hubbard U or long-range dispersion forces."}, "values": {"volume_Å3_per_atom": 17.66, "density_g_per_cm3": 5.61, "formation_energy_eV_per_atom": -0.98, "cohesive_energy_eV_per_atom": 6.16, "band_gap_eV": 0.0, "magnetic_order": "none"}, "structure": {"cell": {"a": 7.006, "b": 3.794, "c": 5.317}, "sites": [["Zr", "4c", 0.1755, 0.25, 0.125], ["Si", "4c", 0.0428, 0.25, 0.637]], "relaxed_in": "r²SCAN", "starting_structure": "a calculated one from the Materials Project", "before_relaxation": {"space_group": "Pnma", "cell": {"a": 7.007, "b": 3.793, "c": 5.317}, "sites": [["Zr", "4c", 0.1752, 0.25, 0.1246], ["Si", "4c", 0.0427, 0.25, 0.6369]]}}, "notes_on_the_results": {"notes": ["Relaxed ZrSi: space group Pnma, 8 atoms in the primitive cell, 17.66 Å³ per atom, 5.61 g/cm³", "Neighbours: Zr has 7 Si at 2.74 to 2.93 Å and 6 Zr (2 at 3.38 and 4 at 3.43 Å). Si has 2 Si at 2.47 Å (101° apart) and 7 Zr at 2.74 to 2.93 Å.", "Formation energy: −0.980 eV per atom, from ω-Zr (space group P6/mmm, lower in r²SCAN than its usual form) and Si (space group Fd-3m).", "Cohesive energy: 6.16 eV per atom, from free atoms. The elements' own are Zr 5.69, Si 4.67. The calculated values leave out spin–orbit coupling, which lowers the cohesive energy of this crystal by 0.06 eV per atom, to 6.10. That estimate has only the changes in the elements' own cohesive energies.", "Magnetism: no moments. No lower state came from starting with parallel spins.", "Band gap (r²SCAN): none, as the valence and conduction bands overlap, by at least 0.65 eV. The density of states at the Fermi level, averaged over about 0.1 eV, is 0.22 per eV per atom."]}, "run_times": {"this_calculation": ["r²SCAN single point, 5 runs (8 atoms): from 4 s (224 k-points, light settings) to 8 s (630 k-points) on 4 vCPUs (AMD EPYC), summing to 30 s.", "r²SCAN relaxation (8 atoms, 280 k-points, 5 steps): 5 s on 16 vCPUs (AMD EPYC).", "r²SCAN single point with band energies, 2 runs (8 atoms, 320 k-points): 6 s (bands at 282 k-points) and 7 s (bands at 852 k-points) on 16 vCPUs (AMD EPYC).", "r²SCAN single point with band energies, 2 runs (8 atoms, 320 k-points): 5 s (bands at 20 k-points) and 6 s (bands at 30 k-points) on 4 vCPUs (AMD EPYC).", "Together these used 7.5 vCPU-minutes."]}}